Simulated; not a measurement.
{"formula": "EuSnSi3O9", "space_group": "P-6c2", "property": "band gap", "method": {"name": "HSE06, without phonons or spin–orbit coupling", "program": "our DFT code", "known_error": "In our tests on three rock-salt chalcogenides of divalent europium, HSE06's gap was 1 to 1.5 eV narrower than the measured one, and we have no test on its other compounds."}, "notes": ["The least direct gap is taken within one spin.", "With divalent europium this gap depends on the code: VASP's is usually about 0.3 eV narrower than our DFT code's.", "HSE06 with spin–orbit coupling isn't set up here for magnets.", "Spin–orbit coupling, which is left out, may change this gap.", "The remaining notes are on the crystal's structure and ground state.", "r²SCAN can make the volume of a compound of divalent Eu 5% too small.", "r²SCAN puts europium's filled 4f states too high, so the real gap may be much wider than r²SCAN's.", "r²SCAN can choose the wrong magnetic order, or give one to a crystal that really has none."], "caution": "The crystal's structure or ground state is in some doubt; see the notes after the results.", "values": {"band_gap_eV": 2.27, "gap_type": "indirect, but nearly direct", "valence_top_at": "K", "conduction_bottom_at": "Γ", "least_direct_gap_eV": 2.29, "least_direct_gap_at": "Γ", "band_gap_with_spin_orbit_eV": null}, "structure": {"cell": {"a": 6.609, "c": 9.894}, "sites": [["Eu", "2a", 0, 0, 0], ["Sn", "2c", "1/3", "2/3", 0], ["Si", "6k", 0.4368, 0.0501, 0.25], ["O", "6k", 0.4161, 0.2864, 0.25], ["O", "12l", 0.0872, 0.3956, 0.1133]], "relaxed_in": "r²SCAN", "starting_structure": "a guess, made by putting other elements into another crystal's structure, and relaxing or resizing it with learned potentials"}, "ground_state": {"method": "r²SCAN", "program": "our DFT code", "energy_above_hull_meV_per_atom": 15, "band_gap_eV": 0.16, "band_gap_with_spin_orbit_eV": 0.0, "magnetic_order": "ferromagnetic", "kind_of_order_is_decided_in_this_method": false}, "notes_on_the_results": {"notes": ["Both edges belong to the majority spin.", "The remaining notes are on the crystal's structure and ground state.", "Going by its formulas, the lowest mixture of competing phases holds more trivalent Eu than the crystal does. r²SCAN binds that ion too weakly, and so puts the crystal too low against that mixture.", "The magnetic order is undecided, since the lowest states are too close to rank with confidence."]}, "run_times": {"this_property": ["Our DFT code, HSE06 single point with band energies (28 atoms, 48 k-points, bands at 4 k-points, spin-polarised): 1.8 min on 16 vCPUs (Intel Xeon)."]}}